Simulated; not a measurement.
{"formula": "Hf3Ni4As4", "space_group": "I-42m", "property": "relaxed structure and formation energy", "method": {"name": "r²SCAN", "program": "dft", "known_error": "On compounds other than oxides and halides in our tests, it missed measured formation enthalpies by 0.06 eV per atom and volumes by 1.6% on average. Its competing phases and elements may have used any of our builds. Put on one zero, their energies agreed within 0.13 meV per atom in nine of ten, but about one magnetic run in fifty ended in another state."}, "notes": ["A learned potential took the relaxation's first steps, and DFT finished it. No distortion of lower symmetry was looked for, except any that an order of spins or orbitals brings, so the crystal may be unstable against one.", "The values with spin–orbit coupling rest on a further run, with no atom moved. All the others leave it out.", "The hull is built from a list of measured and predicted phases of these elements, in the same method. Most of those were relaxed by a learned potential and then loosely by DFT, which in a few left the potential's cell as it was.", "In our tests the cohesive energies of 22 transition metals missed by 0.4 eV per atom on average, and a compound carries its elements' errors in proportion.", "A label such as Hf1 counts that element's sites, in the structure's order.", "The formation energy is relative to hcp Hf, ferromagnetic fcc Ni and black As (not its usual form)."], "caution": "Some of these results are doubtful; see the notes after them.", "structure": {"cell": {"a": 5.755, "c": 11.381}, "sites": [["Hf", "2a", 0, 0, 0], ["Hf", "4d", 0, 0.5, 0.25], ["Ni", "8i", 0.2494, 0.2494, 0.375], ["As", "4c", 0, 0.5, 0], ["As", "4e", 0, 0, 0.2559]], "relaxed_in": "r²SCAN", "before_relaxation": {"source": "a calculated one from the Open Quantum Materials Database", "space_group": "I-42m", "cell": {"a": 5.79, "c": 11.475}, "sites": [["Hf", "2a", 0, 0, 0], ["Hf", "4d", 0, 0.5, 0.25], ["Ni", "8i", 0.2484, 0.2484, 0.3751], ["As", "4c", 0, 0.5, 0], ["As", "4e", 0, 0, 0.2551]]}}, "values": {"formation_energy_eV_per_atom": -0.763, "energy_above_hull_meV_per_atom": 31, "cohesive_energy_eV_per_atom": 5.23, "band_gap_eV": 0.61, "gap_is_direct": false, "least_direct_gap_eV": 0.94, "density_g_per_cm3": 9.43, "volume_Å3_per_atom": 17.14, "magnetic_order": "none", "formation_energy_with_spin_orbit_eV_per_atom": -0.762, "band_gap_with_spin_orbit_eV": 0.6, "least_direct_gap_with_spin_orbit_eV": 0.9, "dimensions_of_bonding": 3, "is_polar": false, "nearest_neighbours_Å": {"Ni–As": 2.44, "Hf–Ni": 2.48}, "neighbours": {"Hf1": "4 Ni at 2.49 Å and 6 As (4 at 2.88 and 2 at 2.91 Å)", "Hf2": "4 Ni at 2.48 Å and 6 As (2 at 2.85 and 4 at 2.88 Å)", "Ni": "4 As (1 at 2.44, 2 at 2.48 and 1 at 2.53 Å) and 3 Hf (2 at 2.48 and 1 at 2.49 Å) [NiAs₄ tetrahedron]", "As1": "4 Ni at 2.48 Å and 4 Hf (2 at 2.85 and 2 at 2.88 Å)", "As2": "4 Ni (2 at 2.44 and 2 at 2.53 Å) and 5 Hf (4 at 2.88 and 1 at 2.91 Å)"}, "lowest_mixture_of_other_formulas": [{"formula": "Hf3Ni3As4", "space_group": "I-43d", "share_of_atoms": 0.682, "formation_energy_eV_per_atom": -0.851, "structure_is_from": "Alexandria"}, {"formula": "Hf3Ni7As4", "space_group": "C2/m", "share_of_atoms": 0.318, "formation_energy_eV_per_atom": -0.669, "structure_is_by_analogy": true}], "energy_above_that_mixture_meV_per_atom": 31}, "notes_on_the_results": {"notes": ["With a gap as narrow as this crystal's, r²SCAN can put the wrong valley lowest, as it does in Ge.", "Through its 6 As, Hf1 shares faces with 4 Ni, edges with 8 Hf, and corners with 4 Hf (Hf–As–Hf 180°) and 12 Ni. Through its 6 As, Hf2 shares faces with 4 Ni, edges with 8 Hf, and corners with 6 Hf (Hf–As–Hf 177 to 180°) and 12 Ni. Through its 4 As, Ni shares faces with 3 Hf, and corners with 9 Hf and 12 Ni (Ni–As–Ni 108 to 113°).", "Another structure of this formula, one from OQMD in space group Pm, lies 25 meV per atom below the crystal. That structure has a formation energy of −0.787 eV per atom and 15.8 Å³ per atom, and is listed with 11 atoms in its primitive cell. On its own mesh of k-points, that structure's gap is zero in r²SCAN.", "No moments survive from a start with parallel spins.", "The band gap is indirect, from Γ to the zone-boundary point k = (0, 0, 1). The least direct gap lies at a point near k = (0.1, 0.1, 0). Here k is in the reciprocal axes of the conventional cell.", "At its size, the gap in r²SCAN is typically 20 to 40% too narrow, by our tests, and can be under half the real one."]}, "run_times": {"relaxation_and_ground_state": ["The learned potential PET-OMat, first guess at the structure, which DFT may not use (11 atoms): 8 s on 4 vCPUs (AMD EPYC).", "r²SCAN single point, 4 runs (11 atoms): from 10 s (75 k-points) to 21 s (75 k-points, spin-polarised) on 4 vCPUs (AMD EPYC), summing to 65 s.", "r²SCAN relaxation (11 atoms, 5×5×5 k-mesh, 4 steps): 16 s on 4 vCPUs (AMD EPYC).", "r²SCAN single point with band energies, 2 runs (11 atoms, 147 k-points): 15 s (bands at 13 k-points) and 28 s (bands at 70 k-points) on 4 vCPUs (AMD EPYC).", "r²SCAN+SOC single point with band energies (11 atoms, 75 k-points, bands at 11 k-points): 16 s on 16 vCPUs (AMD EPYC).", "Together these used 13 vCPU-minutes."]}}